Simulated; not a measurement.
{"formula": "Ta2Cr3Al", "space_group": "R-3m", "property": "Bader charges", "method": {"name": "r²SCAN, with Bader's analysis of the density", "program": "our DFT code", "known_error": "In our tests on over 100 crystals, our DFT code's and VASP's mean charges of an element differed by 0.01 e in the median, and by about 0.3 e at most, in perchlorates, where our DFT code's match a calculation with all the electrons."}, "notes": ["A Bader charge is not an oxidation state: in a salt it's usually smaller, and in an alloy it also counts how the atoms share the space.", "Our own script averages the atoms' charges, and gives any maximum of the density on a bond between two like atoms of a non-metal or metalloid to those atoms.", "Electrons between the atoms, as in an electride, count as an atom's unless the density has a maximum there.", "The values leave out spin–orbit coupling.", "The remaining notes are on the crystal's structure and ground state.", "r²SCAN puts the magnetic metals Cr, Fe and Co too low in energy beside many of their compounds, so one that has been made can seem unstable, most of all where that element is among its competing phases."], "structure": {"cell": {"a": 4.814, "c": 12.539}, "sites": [["Ta", "6c", 0, 0, 0.3779], ["Cr", "9d", 0.5, 0, 0.5], ["Al", "3a", 0, 0, 0]], "relaxed_in": "r²SCAN", "starting_structure": "a calculated one from the Alexandria database"}, "values": {"mean_charges_e": {"Ta": 0.52, "Cr": -0.75, "Al": 1.23}, "mean_basin_volumes_Å3": {"Ta": 16.3, "Cr": 14.5, "Al": 7.8}}, "ground_state": {"method": "r²SCAN", "program": "our DFT code", "energy_above_hull_meV_per_atom": 75, "magnetic_order": "none"}, "run_times": {"this_property": ["Our DFT code, r²SCAN single point with Bader charges (6 atoms, 10×10×10 k-mesh): 35 s on 4 vCPUs (AMD EPYC)."]}}